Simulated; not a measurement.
{"formula": "BaAu2F12", "space_group": "P1", "property": "electric field gradients and quadrupole couplings", "method": {"name": "r²SCAN+rVV10", "program": "dft", "known_error": "These runs use's own PAW data, which differ from the ground state's."}, "notes": ["The gradients are for atoms at rest. Vzz is the tensor's principal value of largest size. A coupling is the size of eQVzz/h, for the isotope's tabulated quadrupole moment Q (Stone, IAEA, INDC(NDS)-0833, 2021). A site's number counts its element's sites in the structure's order.", "Spin–orbit coupling is left out, which can move the gradients at and beside Au. In our tests it moved some heavy elements' by next to nothing, and Bi's in Bi₂Se₃ by over half.", "The remaining notes are on the crystal's structure and ground state.", "In our tests on compounds of Rh, Ir, Pd, Pt or Au with oxygen or a halogen, the gap in r²SCAN+rVV10 was typically 30 to 50% narrower than HSE06's, which may itself be too wide."], "caution": "The crystal's structure or ground state is in some doubt; see the notes after the results.", "structure": {"cell": {"a": 4.939, "b": 5.432, "c": 9.7, "alpha": 89.68, "beta": 104.31, "gamma": 116.94}, "sites": [["Ba", "1a", 0, 0, 0], ["Au", "1a", 0.4324, 0.3337, 0.7429], ["Au", "1a", 0.9675, 0.4584, 0.259], ["F", "1a", -0.0115, 0.1108, 0.7142], ["F", "1a", 0.0882, 0.5475, 0.0807], ["F", "1a", 0.189, 0.2432, 0.2854], ["F", "1a", 0.3264, 0.7817, 0.3604], ["F", "1a", 0.3881, 0.6181, 0.6447], ["F", "1a", 0.4148, 0.1568, 0.5731], ["F", "1a", 0.4473, 0.5063, 0.9227], ["F", "1a", 0.4794, 0.0489, 0.8546], ["F", "1a", 0.6059, 0.1259, 0.1446], ["F", "1a", 0.7452, 0.6728, 0.2147], ["F", "1a", 0.8368, 0.3599, 0.4259], ["F", "1a", 0.8805, 0.5633, 0.7887]], "relaxed_in": "r²SCAN+rVV10", "starting_structure": "a guess, made by putting other elements into another crystal's structure, and relaxing or resizing it with learned potentials"}, "values": {"sites": {"Ba": {"Vzz_1e21_V_per_m2": 2.15, "asymmetry": 0.6, "isotope": "137Ba", "quadrupole_coupling_size_MHz": 12.3, "highest_NQR_line_MHz": 6.49}, "Au1": {"Vzz_1e21_V_per_m2": 2.13, "asymmetry": 0.6, "Vzz_axis": "at 36° to its shortest bond (to F)", "isotope": "197Au", "quadrupole_coupling_size_MHz": 28.2, "highest_NQR_line_MHz": 14.9}, "Au2": {"Vzz_1e21_V_per_m2": 2.25, "asymmetry": 0.6, "Vzz_axis": "at 35° to its shortest bond (to F)", "isotope": "197Au", "quadrupole_coupling_size_MHz": 29.7, "highest_NQR_line_MHz": 15.7}, "F1": {"Vzz_1e21_V_per_m2": 29.0, "asymmetry": 0.1}, "F2": {"Vzz_1e21_V_per_m2": 21.7, "asymmetry": 0.2}, "F3": {"Vzz_1e21_V_per_m2": 29.0, "asymmetry": 0.1}, "F4": {"Vzz_1e21_V_per_m2": 35.3, "asymmetry": 0.02}, "F5": {"Vzz_1e21_V_per_m2": 35.3, "asymmetry": 0.02}, "F6": {"Vzz_1e21_V_per_m2": 36.2, "asymmetry": 0.0}, "F7": {"Vzz_1e21_V_per_m2": 21.6, "asymmetry": 0.2}, "F8": {"Vzz_1e21_V_per_m2": 23.0, "asymmetry": 0.16}, "F9": {"Vzz_1e21_V_per_m2": 23.0, "asymmetry": 0.16}, "F10": {"Vzz_1e21_V_per_m2": 28.1, "asymmetry": 0.08}, "F11": {"Vzz_1e21_V_per_m2": 36.2, "asymmetry": 0.01}, "F12": {"Vzz_1e21_V_per_m2": 28.0, "asymmetry": 0.08}}}, "ground_state": {"method": "r²SCAN+rVV10", "program": "dft", "energy_above_hull_meV_per_atom": 0, "magnetic_order": "none"}, "notes_on_the_results": {"notes": ["By Löwdin's projections in the DFT code, Au1's d orbitals hold 8.25 electrons, and dxy + dx²−y² − (dxz + dyz)/2 − dz² is 0.00, with z along the axis of Vzz; Au2's d orbitals hold 8.25 electrons, and dxy + dx²−y² − (dxz + dyz)/2 − dz² is 0.00, with z along the axis of Vzz. These counts move charge from anions to cations, so they compare only between sites with like neighbours, and to about 0.03 electron. A positive imbalance makes Vzz more positive, but uneven p orbitals, which aren't counted, often outweigh it.", "The gradient at Au1 and Au2 is less sure than the known error says. Those of linear gold(I) were 11 to 38% too small, and those of square-planar gold(III) up to 1.9 mm/s off, most of all where the measured one is near zero.", "The remaining notes are on the crystal's structure and ground state.", "Only estimates put some other structures of this formula higher, so one may still be lower. They rest partly on a stored DFT result in the DFT code's r²SCAN, shifted by a fit to the scale of the DFT code's r²SCAN+rVV10, and partly on structures that a learned potential relaxed, and DFT didn't."]}, "run_times": {"this_property": ["r²SCAN+rVV10 single point with electric field gradients (15 atoms, 168 k-points): 46 s on 4 vCPUs (Intel Xeon).", "r²SCAN+rVV10 single point (15 atoms, 168 k-points): 23 s on 16 vCPUs (AMD EPYC).", "Together these used 9.2 vCPU-minutes."]}}